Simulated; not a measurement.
{"formula": "HfTiB4", "space_group": "Immm", "property": "Bader charges", "method": {"name": "r²SCAN, with Bader's analysis of the density", "program": "our DFT code", "known_error": "In our tests on over 100 crystals, our DFT code's and VASP's mean charges of an element differed by 0.01 e in the median, and by about 0.3 e at most, in perchlorates, where our DFT code's match a calculation with all the electrons."}, "notes": ["A Bader charge is not an oxidation state: in a salt it's usually smaller, and in an alloy it also counts how the atoms share the space.", "Our own script averages the atoms' charges, and gives any maximum of the density on a bond between two like atoms of a non-metal or metalloid to those atoms.", "Electrons between the atoms, as in an electride, count as an atom's unless the density has a maximum there.", "The values leave out spin–orbit coupling."], "caution": "The crystal's structure or ground state is in some doubt; see the notes after the results.", "values": {"mean_charges_e": {"Hf": 1.7, "Ti": 1.52, "B": -0.8}, "mean_basin_volumes_Å3": {"Hf": 11.1, "Ti": 8.8, "B": 8.9}}, "structure": {"cell": {"a": 3.086, "b": 5.339, "c": 6.74}, "sites": [["Hf", "2a", 0, 0, 0], ["Ti", "2c", 0.5, 0.5, 0], ["B", "8l", 0, 0.3335, 0.2482]], "relaxed_in": "r²SCAN", "starting_structure": "a calculated one from the Alexandria database"}, "ground_state": {"method": "r²SCAN", "program": "our DFT code", "energy_above_hull_meV_per_atom": 28, "magnetic_order": "none"}, "notes_on_the_results": {"notes": ["The remaining notes are on the crystal's structure and ground state.", "Another structure of this formula, one from the Materials Project in space group P6/mmm, lies 15 meV per atom below the crystal."]}, "run_times": {"this_property": ["Our DFT code, r²SCAN single point with Bader charges (6 atoms, 1,728 k-points): 15 s on 4 vCPUs (AMD EPYC)."]}}